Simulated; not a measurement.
{"material": "Ni5Al3", "space_group": "Cmmm (65)", "method": "Plane-wave PAW DFT in our DFT code, on a perfect, fully ordered crystal, which may really be disordered, or stable only at another pressure or temperature. The main method, r²SCAN, relaxed it at 0 K within its space group, and searched its primitive cell for a lower electronic or magnetic state. Its Fermi surface is in r²SCAN, PBEsol, LAK (the meta-GGA of Lebeda, Aschebrock and Kümmel) and HSE06, all from that structure and any moments, with no further search. Spin–orbit coupling is left out unless it's named. The interpolated bands were cut into sheets at a row of energies, for a thermal mean at 295 K, and Chambers's formula was summed over the electrons' semiclassical orbits on them, without magnetic breakdown. Except in any section on phonons, the scattering isn't calculated. Every state is assumed to have either the same mean free path λ or the same relaxation time, whose size then cancels from the weak-field Hall coefficient. In r²SCAN, PBEsol and LAK the sheets are the program's coarser ones, since the run with the usual ones failed. The Hall tensors for assumed scattering in r²SCAN, PBEsol and LAK, at 295 K, and any bands' parts of them, come instead from further runs, in which our own code summed the weak-field limit of Chambers's formula over the sheets' triangles, with no orbits. Those sheets were cut at the usual accuracy, though in LAK without the program's optional refinement.", "definitions": "The Hall tensor R is that of E = (R B) × J, and is negative for electrons. Its mean is a third of its trace. The Hall density is 1/|eR|, from that mean, and counts the carriers only for a single round pocket. ρλ is the resistivity times an equal path, and its mean is that of the mean conductivity. The Hall mobility is the size of the mean R over the mean resistivity, so in an anisotropic metal it mixes directions. It's left out where the anisotropy is extreme, or puts it above the mobility for every choice of axes. The ballistic conductance is per area of the named plane. x lies along a, y in the plane of a and b, and z at right angles to both.", "tests": "Our tests, as shares of a Hall tensor's largest component (or of 0.5e-10 m³/C, if that is more), for assumed scattering: in the main method, finer meshes and sheets moved about 4,000 metals' tensors at 0 K by a median 0.3%, about one in 100 by over 10%, and the worst by 56%. Our own sum over the triangles stands in for the orbits where the usual sheets failed, where ρλ differs over tenfold between directions, or where the tensors at 0 and 295 K lie very far apart. In PBEsol, VASP with BoltzTraP2 repeated 131 cells of up to 8 atoms within a median 2.5% for equal paths and 5% for equal times, though a tenth were over about 20% off, and the worst 73%. The finer settings moved the mean transverse magnetoresistance at 100 T nm by a median 0.3% of itself and up to 20%, where it's over 0.001%. HSE06's k-mesh is twice as coarse as the others', and neither it nor the phonons' meshes were tested.", "lab_check": "Our Hall coefficients missed their lab check, which was fixed beforehand for equal paths. In 15 nonmagnetic compounds at room temperature, two of them silicides and none an aluminide, the main method's differed from the measured ones by a median 59%, with one sign wrong, and 5 of 14 elements' signs were wrong too. For equal times the compounds' differed by 57%, with no sign wrong. With the phonons' own scattering they differed by 39%, with no sign wrong, in the 14 that gave a value. Most of the measurements are of films or were read off figures, and three doubtful ones were left out. Other studies of three of our worst misses, which we looked for only afterwards, differ from those used by up to tenfold and lie nearer to ours, so these figures may overstate our errors up to twofold.", "series": ["The Al–Ni system: Hall coefficients"], "doubts": ["Some of these results are doubtful; see the notes after them."], "with_the_phonons'_scattering": {"method": "The linearised Boltzmann equation was solved at 295 K, at each functional's own 0 K lattice and without spin–orbit coupling, with harmonic phonons and their couplings from density-functional perturbation theory. It leaves out thermal expansion, anharmonicity, defects and all other scattering. The mean free path is ρλ over the resistivity, averaged over three axes.", "by_method": {"r²SCAN": {"Hall_coefficient_1e-10_m3_C": {"field along a": -1.34, "field along b": -3.07, "field along c": -0.377, "mean": -1.6}, "resistivity_uohm_cm": {"along a": 10.8, "along b": 18.6, "along c": 10.8, "mean": 12.6}, "mean_free_path_nm": 9.95, "Hall_mobility_cm2_V_s": 13.0, "cell_lengths_A": [6.577, 7.402, 3.728]}}, "the_resistivity's_lab_check": "This method missed its lab check. At room temperature the main method differed from the measured phonon-limited resistivities of 10 compounds by a factor of 1.6 on average (7 too low). Studies of one compound can differ by 70%. It differed from 16 less certain values, most of which include defects' resistance, by a factor of 1.9 on average (15 too low)."}, "Hall_coefficient_at_295_K_for_assumed_scattering_1e-10_m3_C": {"r²SCAN": {"equal_mean_free_paths": {"field along a": -2.81, "field along b": -3.64, "field along c": -2.28, "mean": -2.91}, "equal_relaxation_times": {"field along a": -0.547, "field along b": -2.8, "field along c": -0.628, "mean": -1.33}}, "PBEsol": {"equal_mean_free_paths": {"field along a": -2.71, "field along b": -3.47, "field along c": -1.91, "mean": -2.69}, "equal_relaxation_times": {"field along a": -0.6, "field along b": -2.78, "field along c": -0.498, "mean": -1.29}}, "LAK": {"equal_mean_free_paths": {"field along a": -2.9, "field along b": -3.66, "field along c": -2.14, "mean": -2.9}, "equal_relaxation_times": {"field along a": -0.393, "field along b": -2.61, "field along c": -0.289, "mean": -1.1}}, "HSE06": {"equal_mean_free_paths": {"field along a": -1.79, "field along b": -3.5, "field along c": -1.92, "mean": -2.4}, "equal_relaxation_times": {"field along a": -0.391, "field along b": -2.5, "field along c": -0.39, "mean": -1.09}}}, "its_mean_for_equal_paths": {"sign": "All 4 methods with a value have it negative, though they share that assumption.", "range_across_methods_1e-10_m3_C": 0.51, "as_percent_of_their_mean_size": 19.0}, "from_that_mean": {"r²SCAN": {"sign": "as of electrons", "Hall_density_1e22_per_cm3": 2.14, "Hall_density_per_atom": 0.243, "Hall_mobility_for_each_nm_of_path_cm2_V_s": 2.32}, "PBEsol": {"sign": "as of electrons", "Hall_density_1e22_per_cm3": 2.32, "Hall_density_per_atom": 0.263, "Hall_mobility_for_each_nm_of_path_cm2_V_s": 2.17}, "LAK": {"sign": "as of electrons", "Hall_density_1e22_per_cm3": 2.15, "Hall_density_per_atom": 0.244, "Hall_mobility_for_each_nm_of_path_cm2_V_s": 2.27}, "HSE06": {"sign": "as of electrons", "Hall_density_1e22_per_cm3": 2.6, "Hall_density_per_atom": 0.294, "Hall_mobility_for_each_nm_of_path_cm2_V_s": 1.87}}, "by_band_in_r²SCAN_for_equal_paths": {"about": "The bands near the Fermi level, upwards in energy, but for those with next to no part. Two that a screw axis sticks together on a face of the zone count as one.", "bands": [{"percent_of_the_conductivity": 0.2, "part_of_the_mean_Hall_coefficient_1e-10_m3_C": 0.133}, {"percent_of_the_conductivity": 74.6, "part_of_the_mean_Hall_coefficient_1e-10_m3_C": -1.92}, {"percent_of_the_conductivity": 25.1, "part_of_the_mean_Hall_coefficient_1e-10_m3_C": -1.12}]}, "magnetoresistance": {"about": "The rise of the resistivity in a field, in % and to no finer than 0.001, for equal paths. It depends only on the field times the path. A mean is over fields and currents along x, y and z. These values have no lab check.", "transverse_mean": {"r²SCAN": {"100 T nm": 1.3, "1000 T nm": 32.0}, "PBEsol": {"100 T nm": 1.4, "1000 T nm": 33.0}, "LAK": {"100 T nm": 1.2, "1000 T nm": 29.0}, "HSE06": {"100 T nm": 1.4, "1000 T nm": 32.0}}, "longitudinal_mean": {"r²SCAN": {"100 T nm": 0.65, "1000 T nm": 17.0}, "PBEsol": {"100 T nm": 0.65, "1000 T nm": 17.0}, "LAK": {"100 T nm": 0.62, "1000 T nm": 16.0}, "HSE06": {"100 T nm": 0.67, "1000 T nm": 18.0}}, "in_r²SCAN_at_100_T_nm": {"field along x": {"current along x": 0.45, "current along y": 1.5, "current along z": 0.93}, "field along y": {"current along x": 1.7, "current along y": 0.97, "current along z": 1.8}, "field along z": {"current along x": 0.86, "current along y": 1.1, "current along z": 0.52}}}, "Fermi_surface": {"r²SCAN": {"rho_lambda_1e-16_ohm_m2": {"along a": 10.7, "along b": 18.4, "along c": 11.0, "mean": 12.6}, "mean_speed_1e5_m_s": 4.26, "ballistic_conductance_1e15_S_m2": {"(001)": 0.652, "(100)": 0.663, "(010)": 0.45, "(110)": 0.581, "(101)": 0.642, "(011)": 0.624, "(111)": 0.619}}, "PBEsol": {"rho_lambda_1e-16_ohm_m2": {"along a": 11.1, "along b": 17.1, "along c": 10.8, "mean": 12.4}, "mean_speed_1e5_m_s": 4.08, "ballistic_conductance_1e15_S_m2": {"(001)": 0.664, "(100)": 0.652, "(010)": 0.472, "(110)": 0.584, "(101)": 0.649, "(011)": 0.636, "(111)": 0.628}}, "LAK": {"rho_lambda_1e-16_ohm_m2": {"along a": 10.2, "along b": 20.2, "along c": 11.4, "mean": 12.8}, "mean_speed_1e5_m_s": 4.22, "ballistic_conductance_1e15_S_m2": {"(001)": 0.631, "(100)": 0.677, "(010)": 0.423, "(110)": 0.578, "(101)": 0.632, "(011)": 0.603, "(111)": 0.608}}, "HSE06": {"rho_lambda_1e-16_ohm_m2": {"along a": 10.2, "along b": 18.2, "along c": 12.4, "mean": 12.8}, "mean_speed_1e5_m_s": 6.02, "ballistic_conductance_1e15_S_m2": {"(001)": 0.595, "(100)": 0.681, "(010)": 0.445, "(110)": 0.591, "(101)": 0.607, "(011)": 0.581, "(111)": 0.588}}}, "at_0_K": {"Hall_coefficient_1e-10_m3_C": {"r²SCAN": {"equal_mean_free_paths": {"field along a": -2.45, "field along b": -3.54, "field along c": -3.17, "mean": -3.05}, "equal_relaxation_times": {"field along a": -0.594, "field along b": -2.9, "field along c": -1.19, "mean": -1.56}}}, "largest_change_of_a_component_with_finer_meshes_and_sheets_in_r²SCAN": {"equal_mean_free_paths": {"1e-10_m3_C": 0.006, "percent_of_the_largest_component": 0.2}, "equal_relaxation_times": {"1e-10_m3_C": 0.011, "percent_of_the_largest_component": 0.4}}}, "copper_calculated_likewise": {"Hall_coefficient_at_295_K_1e-10_m3_C": {"with_the_phonons'_scattering": {"r²SCAN": -0.399, "PBEsol": -0.389, "RPBE": -0.477}, "equal_mean_free_paths": {"r²SCAN": -0.357, "PBEsol": -0.358, "LAK": -0.35, "HSE06": -0.375}, "equal_relaxation_times": {"r²SCAN": -0.452, "PBEsol": -0.453, "LAK": -0.444, "HSE06": -0.472}}, "transverse_magnetoresistance_at_100_T_nm_percent": {"r²SCAN": 0.027, "PBEsol": 0.027, "LAK": 0.027, "HSE06": 0.028}}, "structure_in_r²SCAN": {"conventional_cell": {"lengths_A": [6.5772, 7.4016, 3.7279], "angles_deg": [90.0, 90.0, 90.0]}, "primitive_vectors_A": [[3.2886, -3.7008, 0.0], [3.2886, 3.7008, 0.0], [0.0, 0.0, 3.7279]], "fractional_sites": [["Al", 0.5, 0.5, 0.0], ["Al", 0.779, 0.221, 0.5], ["Al", 0.221, 0.779, 0.5], ["Ni", 0.0, 0.0, 0.0], ["Ni", 0.0, 0.5, 0.0], ["Ni", 0.5, 0.0, 0.0], ["Ni", 0.2761, 0.2761, 0.5], ["Ni", 0.7239, 0.7239, 0.5]]}, "notes_on_the_results": {"doubts": ["In HSE06 the program warned of a possible lower state, with a gap or unpaired spins, though true metals can get that warning too. None was searched for."]}, "run_times": ["r²SCAN relaxation of the crystal, with a search for lower electronic states, in our DFT code (8 atoms): 131 s on 16 vCPUs (AMD EPYC).", "r²SCAN Fermi sheets at 295 K, with their orbits in a magnetic field, in our DFT code, in which at least one calculation stopped for want of memory: 123 s on 16 vCPUs (AMD EPYC).", "r²SCAN Fermi sheets at 295 K, with their orbits in a magnetic field, in our DFT code (8 atoms): 131 s on 16 vCPUs (Intel Xeon).", "r²SCAN Fermi sheets at 0 K, with their orbits in a magnetic field, in our DFT code, 2 runs (8 atoms): 47 to 58 s each on 16 vCPUs (AMD EPYC, Intel Xeon).", "PBEsol Fermi sheets at 295 K, with their orbits in a magnetic field, in our DFT code, in which at least one calculation stopped for want of memory: 183 s on 16 vCPUs (Intel Xeon).", "PBEsol Fermi sheets at 295 K, with their orbits in a magnetic field, in our DFT code (8 atoms): 32 s on 16 vCPUs (AMD EPYC).", "LAK Fermi sheets at 295 K, with their orbits in a magnetic field, in our DFT code, in which at least one calculation stopped for want of memory: 169 s on 16 vCPUs (Intel Xeon).", "LAK Fermi sheets at 295 K, with their orbits in a magnetic field, in our DFT code (8 atoms): 156 s on 16 vCPUs (Intel Xeon).", "HSE06 Fermi sheets at 295 K, with their orbits in a magnetic field, in our DFT code (8 atoms): 238 s on 16 vCPUs (Intel Xeon).", "r²SCAN phonons and their Hall coefficient, in our DFT code (8 atoms): 3,855 s on 32 vCPUs (Intel Xeon).", "r²SCAN Fermi sheets at 295 K, for the sum over their triangles, in our DFT code (8 atoms): 142 s on 16 vCPUs (AMD EPYC).", "PBEsol Fermi sheets at 295 K, for the sum over their triangles, in our DFT code, 2 runs (8 atoms): 66 to 280 s each on 16 vCPUs (Intel Xeon).", "LAK Fermi sheets at 295 K, for the sum over their triangles, in our DFT code (8 atoms): 50 s on 16 vCPUs (Intel Xeon)."]}